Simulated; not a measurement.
{"formula": "FeP4", "space_group": "P2_1/c", "property": "an insulator's quasiparticle gap, as photoemission measures it", "method": {"name": "G₀W₀, starting from the crystal as relaxed in r²SCAN", "program": "dft", "settings": {"start": "r²SCAN"}, "as_run": ["G₀W₀ from r²SCAN, by the DFT code, on the structure that r²SCAN relaxed in the DFT code, with the screening's full dependence on frequency and without spin–orbit coupling or phonons."], "by_quantity": ["band gap, least direct gap: G₀W₀ from r²SCAN"], "in_general": "One step of many-body perturbation theory corrects a starting functional's band edges for screened exchange and correlation. Excitons, phonons and spin–orbit coupling, which usually lower absorption edges, are left out. Started from r²SCAN it averaged 0.1 eV above 24 simple solids' measured gaps, and started from HSE06 0.3, scattering by 0.2. From r²SCAN, shallow filled d levels left gaps too narrow, by 1.4 eV in CuCl and 0.5 in ZnO, probably partly because our basis is incomplete. The DFT code calculates the quasiparticle levels. Our own scripts extrapolate them in plane waves and k-points, interpolate the corrections onto the crystal's denser bands, and for heavy atoms may estimate spin–orbit coupling from its effect in r²SCAN."}, "notes": ["G₀W₀ from r²SCAN, by the DFT code, on the structure that r²SCAN relaxed in the DFT code, with the screening's full dependence on frequency and without spin–orbit coupling or phonons."], "caution": "Some of these results are doubtful; see the notes after them.", "values": {"band_gap_by_G₀W₀_from_r²SCAN_in_eV": 1.28, "least_direct_gap_by_G₀W₀_from_r²SCAN_in_eV": 1.32, "excess_of_the_least_direct_gap_over_the_band_gap_by_G₀W₀_from_r²SCAN_in_eV": 0.04}, "structure": {"cell": {"a": 4.615, "b": 13.641, "c": 6.997, "beta": 101.57}, "sites": [["Fe", "2a", 0, 0, 0], ["Fe", "4e", 0.1426, 0.1695, 0.3812], ["P", "4e", 0.0725, 0.7249, 0.8644], ["P", "4e", 0.1961, 0.5535, 0.2506], ["P", "4e", 0.2636, 0.6129, 0.6953], ["P", "4e", 0.3455, 0.1072, 0.1465], ["P", "4e", 0.3686, 0.056, 0.5706], ["P", "4e", 0.4927, 0.2195, 0.9686]], "relaxed_in": "r²SCAN", "starting_structure": "a calculated one from the Materials Project"}, "notes_on_the_results": {"notes": ["Band gap by G₀W₀: 1.28 eV, indirect, from a point near k = (0.2, 0, −0.38) to a point near k = (0.17, 0, −0.22). At their nearest, the two edges' k-points lie 0.14 Å⁻¹ apart. The least direct gap is 1.32 eV, at a point near k = (0.22, 0, −0.32). Other k-points, in another valley or along a flat band, lie so near an edge in energy that whether the gap is direct is too close to tell. Taken at face value, the valence band is 0.04 eV lower at Γ than at a point near k = (0.2, 0, −0.38), and the conduction band is 0.02 eV higher at the zone-boundary point k = (0, 0.5, 0) than at a point near k = (0.17, 0, −0.22). Here k is in the reciprocal axes of the conventional cell.", "In r²SCAN, G₀W₀'s two edge states lie 1.24 eV apart. With bare exact exchange in place of r²SCAN's exchange and correlation they would lie 9.0 eV apart, so screening takes back 7.7 eV. The quasiparticles' weights Z are 0.72 at the top and 0.74 at the bottom.", "Convergence: 12 k-points, with the screening and the empty bands cut off at 100 eV, give an unconverged 1.36 eV. Extrapolating the mesh, from 6 and 12 points, changes that by −0.01 eV. Extrapolating the basis, by runs with harder PAW files and cutoffs of up to 260 eV on a coarser mesh, and by a remainder that is fitted to higher cutoffs in small cells, changes it by −0.07 eV. An edge lies between the mesh's points, where the correction is interpolated. The numerical error is about ±0.11 eV, mostly from interpolating between the mesh's k-points.", "If the gap lies between d levels of Fe, it is among the least sure in GW, and two starts can differ by over 0.5 eV. "], "on_the_method": {"caveats": ["An edge lies between the mesh's points, where the correction is interpolated. The numerical error is about ±0.11 eV, mostly from interpolating between the mesh's k-points."], "uncertainty_of_the_calculation": {"band gap": "0.11 eV"}}}, "run_times": {"this_calculation": ["G₀W₀@r²SCAN quasiparticle energies with their ground state, 3 runs (30 atoms): from 35 s (2 k-points, 1,088 bands, 100 eV screening cutoff) to 67 s (6 k-points, 1,088 bands, 100 eV screening cutoff) on 4 vCPUs (AMD EPYC), summing to 2.5 min.", "G₀W₀@r²SCAN quasiparticle energies with their ground state, 2 runs (30 atoms): 30 s (2 k-points, 2,185 bands, 165 eV screening cutoff) and 34 s (12 k-points, 1,088 bands, 100 eV screening cutoff) on 16 vCPUs (AMD EPYC).", "G₀W₀@r²SCAN quasiparticle energies with their ground state (30 atoms, 2 k-points, 4,216 bands, 260 eV screening cutoff): 2.5 min on 60 vCPUs (Intel Xeon).", "r²SCAN single point with band energies (30 atoms, 20 k-points, bands at 7 k-points): 18 s on 4 vCPUs (Intel Xeon 6975P-C).", "Together these used 3.0 vCPU-hours."]}}